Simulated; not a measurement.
{"material": "amorphous Hf₈₉Ba₁₁ oxide", "nominal_atomic_percent": {"Ba": 3.81, "Hf": 30.8, "O": 65.4}, "how_its_cells_were_made": "The learned potential PET-MAD-S 1.6 cooled 6 melts of about 101 atoms (starting temperature 4100 to 4500 K) at 90 to 99 K/ps, with its pressure corrected to DFT's, to 45% of their starting temperature, and then to 300 K in a few ps. VASP, in r²SCAN+rVV10 without spin, then relaxed each glass's atoms and volume at 0 K. Springs kept the hot anions from pairing. So fast a quench leaves more disorder than a real glass has, and the composition may really crystallise or unmix.", "cell": "Number 6 of 6. One cell's values scatter about the glass's.", "atoms_in_the_cell": {"Ba": 4, "Hf": 31, "O": 66}, "structure": {"method": "A learned potential's quench, last relaxed in r²SCAN+rVV10 by our DFT code.", "cubic_cell_side_angstrom": 11.032, "positions_angstrom": {"Ba": [[2.9, 7.49, 4.34], [5.64, 6.06, 1.05], [10.24, 2.12, 2.1], [10.64, 9.53, 0.37]], "Hf": [[6.68, 6.34, 4.47], [9.07, 8.7, 3.67], [6.92, 5.22, 7.52], [4.11, 6.76, 7.96], [4.26, 1.13, 4.4], [2.95, 2.51, 1.61], [5.05, 10.24, 7.8], [1.84, 5.57, 0.95], [5.46, 1.33, 10.54], [9.33, 0.87, 8.64], [5.78, 9.41, 3.08], [3.83, 4.09, 9.65], [7.84, 3.57, 10.78], [6.43, 2.14, 7.11], [2.17, 9.06, 8.11], [10.91, 9.91, 5.84], [1.56, 10.58, 3.21], [10.92, 6.87, 6.99], [6.74, 2.77, 3.31], [0.96, 4.51, 4.04], [1.12, 1.8, 6.47], [3.34, 9.0, 0.21], [2.09, 0.84, 9.9], [9.81, 6.06, 2.18], [0.31, 3.59, 9.11], [9.41, 3.81, 5.62], [7.06, 9.51, 0.21], [7.38, 10.76, 5.44], [7.68, 8.47, 8.5], [9.41, 6.09, 10.0], [4.0, 4.06, 6.07]], "O": [[10.19, 8.02, 2.26], [1.43, 0.16, 5.36], [2.53, 1.38, 3.3], [3.98, 10.9, 10.74], [7.73, 5.09, 9.35], [3.55, 2.24, 10.56], [10.51, 3.03, 7.31], [9.17, 7.21, 8.17], [1.98, 7.16, 7.12], [10.78, 10.8, 2.59], [0.23, 8.91, 7.59], [3.29, 7.99, 9.4], [1.63, 1.22, 0.8], [3.11, 2.25, 5.87], [3.59, 4.41, 0.91], [8.05, 5.61, 5.85], [1.66, 9.82, 10.0], [6.93, 9.6, 7.05], [5.33, 7.47, 3.42], [6.36, 4.75, 3.41], [10.85, 5.5, 8.56], [3.04, 10.88, 8.08], [5.3, 8.92, 1.1], [5.53, 1.08, 8.61], [7.75, 2.82, 1.62], [5.56, 2.81, 5.27], [6.8, 0.38, 0.54], [3.08, 7.07, 0.95], [1.42, 3.71, 2.14], [7.08, 8.89, 4.6], [0.95, 6.1, 2.78], [4.69, 5.84, 9.66], [8.05, 0.9, 6.97], [8.68, 10.19, 9.43], [1.84, 4.5, 10.15], [3.2, 4.87, 7.74], [0.24, 2.77, 4.89], [8.28, 6.82, 3.36], [5.43, 3.75, 7.85], [4.03, 8.68, 7.01], [5.98, 9.4, 9.47], [5.79, 3.37, 10.62], [8.44, 5.45, 0.8], [9.25, 10.49, 4.81], [7.72, 9.37, 2.13], [4.79, 2.22, 2.65], [10.96, 6.31, 0.31], [2.83, 4.85, 4.69], [10.95, 1.38, 9.77], [5.41, 0.42, 6.16], [6.37, 0.46, 3.79], [9.91, 8.04, 5.5], [1.88, 2.34, 8.41], [6.26, 7.1, 8.01], [10.76, 0.44, 7.19], [9.88, 3.87, 10.43], [9.92, 4.51, 3.48], [7.92, 3.49, 7.04], [0.99, 9.03, 4.38], [8.32, 2.52, 4.5], [11.01, 5.34, 5.69], [5.26, 5.79, 6.06], [7.94, 2.03, 9.53], [8.14, 7.86, 10.51], [2.17, 9.47, 1.7], [4.04, 10.19, 3.83]]}}, "density": {"method": "The volume that VASP's r²SCAN+rVV10 gave after the learned potential's quench.", "known_error": "It was 4% from the measured density (root mean square) in 45 oxide glasses and dense films.", "g_per_cm3": 8.83}, "thermal_conductivity": {"method": "Calculated by the harmonic theory of Allen and Feldman, in r²SCAN+rVV10 without spin, by our plane-wave PAW DFT code. That relaxed the cell's atoms again at its volume, to 0.003 eV/Å, and found its force constants by perturbation theory, at 500 eV and Γ. They were interpolated to 4×4×4 wavevectors, with the long-ranged forces of the Born charges. A mode's diffusivity sums its couplings to the others by the heat flux, and we gave that sum's delta function a Gaussian's standard deviation of 1.1 meV, which is four spacings of the lower half of the modes. The modes have Bose–Einstein statistics, and the structure is frozen at every temperature. Anharmonicity, the long free paths of sound waves, any electrons' heat and a film's interfaces are left out.", "known_error": "It usually reads low, and it failed its check on films. For about 55 bulk oxide glasses at room temperature, it gave a median 0.8 of the measured value, and 0.65 to 1.1 for eight in ten. About a quarter of those were measured as diffusivities, which we multiplied by our own heat capacities. For 19 oxide and nitride films the median was 0.8 too, but that range was 0.5 to 1.6, and it predicted the changes between one laboratory's films no better than assuming none. In–Zn and In–Ga–Zn oxides read 0.45 to 0.75, and no oxide of Hf or Zr could be checked. Other temperatures are nearly unchecked, and the cold values can be much lower still, as Si₃N₄'s was at 100 K.", "at_300_k_w_per_m_k": 0.769, "along_x_y_and_z_at_300_k_w_per_m_k": [0.741, 0.834, 0.732], "by_temperature_w_per_m_k": {"100 K": 0.405, "150 K": 0.541, "200 K": 0.643, "250 K": 0.716, "300 K": 0.769, "400 K": 0.835, "500 K": 0.871, "600 K": 0.893}}, "dielectric_response": {"method": "Perturbation theory in r²SCAN+rVV10 by our DFT code, on a shifted 2×2×2 mesh, with the ions' part from the harmonic modes at Γ. One soft mode can dominate that part in a cell.", "known_error": "These weren't themselves checked against measurements. In 356 oxide cells both constants were a median 2% above those of a method in VASP, whose static constant erred by about 25% against measured oxides. That one was 1.6 to 1.8 times too high for five of nine films with much La or Zr, and only 0.4 to 0.6 of the four highest measured constants, those of Nb₂O₅, SrTa₂O₆, LaLuO₃ and a bismuth borate.", "electronic_dielectric_constant": 4.19, "static_dielectric_constant": 19.4, "mean_born_charges_e": {"Ba": 2.85, "Hf": 4.89, "O": -2.47}}, "run_times": ["r²SCAN+rVV10 relaxation, perturbation theory with a field and Allen–Feldman sums in our DFT code (101 atoms): 830 s on 16 vCPUs (AMD EPYC)."]}